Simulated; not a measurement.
{"formula": "PtAu14In", "space_group": "Amm2", "property": "electric field gradients and quadrupole couplings", "method": {"name": "r²SCAN", "program": "dft", "known_error": "These runs use's own PAW data, which differ from the ground state's."}, "notes": ["The gradients are for atoms at rest. Vzz is the tensor's principal value of largest size. A coupling is the size of eQVzz/h, for the isotope's tabulated quadrupole moment Q (Stone, IAEA, INDC(NDS)-0833, 2021). A site's number counts its element's sites in the structure's order.", "Spin–orbit coupling is left out, which can move the gradients at and beside Pt, Au and In. In our tests it moved some heavy elements' by next to nothing, and Bi's in Bi₂Se₃ by over half.", "We haven't compared a gradient at Pt with measurement, so the known error doesn't cover it."], "caution": "Some of these results are doubtful; see the notes after them.", "values": {"sites": {"Pt": {"Vzz_1e21_V_per_m2": 8.43, "asymmetry": 0.1}, "Au1": {"Vzz_1e21_V_per_m2": 3.25, "asymmetry": 0.03, "Vzz_axis": "along a", "isotope": "197Au", "quadrupole_coupling_size_MHz": 42.9, "highest_NQR_line_MHz": 21.5}, "Au2": {"Vzz_1e21_V_per_m2": 1.64, "asymmetry": 0.63, "Vzz_axis": "along a", "isotope": "197Au", "quadrupole_coupling_size_MHz": 21.7, "highest_NQR_line_MHz": 11.6}, "Au3": {"Vzz_1e21_V_per_m2": -2.6, "asymmetry": 0.37, "Vzz_axis": "at 89° to its shortest bond (to Au)", "isotope": "197Au", "quadrupole_coupling_size_MHz": 34.4, "highest_NQR_line_MHz": 17.6}, "Au4": {"Vzz_1e21_V_per_m2": 5.52, "asymmetry": 0.01, "Vzz_axis": "along its bonds to Au and In", "isotope": "197Au", "quadrupole_coupling_size_MHz": 73.1, "highest_NQR_line_MHz": 36.5}, "Au5": {"Vzz_1e21_V_per_m2": -11.2, "asymmetry": 0.93, "Vzz_axis": "at 42° to its shortest bond (to Au)", "isotope": "197Au", "quadrupole_coupling_size_MHz": 148, "highest_NQR_line_MHz": 84.1}, "Au6": {"Vzz_1e21_V_per_m2": 2.16, "asymmetry": 0.38, "Vzz_axis": "along a", "isotope": "197Au", "quadrupole_coupling_size_MHz": 28.6, "highest_NQR_line_MHz": 14.7}, "Au7": {"Vzz_1e21_V_per_m2": 5.9, "asymmetry": 0.97, "Vzz_axis": "towards a neighbouring In", "isotope": "197Au", "quadrupole_coupling_size_MHz": 78.1, "highest_NQR_line_MHz": 44.7}, "In": {"Vzz_1e21_V_per_m2": -6.54, "asymmetry": 0.06, "isotope": "115In", "quadrupole_coupling_size_MHz": 122, "highest_NQR_line_MHz": 20.3}}}, "structure": {"cell": {"a": 9.699, "b": 5.744, "c": 10.085}, "sites": [["Pt", "2a", 0, 0, 0], ["Au", "2b", 0.5, 0, 0.1641], ["Au", "2b", 0.5, 0, 0.6638], ["Au", "4c", 0.2491, 0, 0.8316], ["Au", "4c", 0.2528, 0, 0.3307], ["Au", "4d", 0, 0.2486, 0.2501], ["Au", "4e", 0.5, 0.2502, 0.4145], ["Au", "8f", 0.249, 0.2493, 0.0807], ["In", "2a", 0, 0, 0.4989]], "relaxed_in": "r²SCAN", "starting_structure": "a calculated one from the Alexandria database"}, "ground_state": {"method": "r²SCAN", "program": "dft", "energy_above_hull_meV_per_atom": 32, "magnetic_order": "none"}, "notes_on_the_results": {"notes": ["At Au1, a coarser mesh of k-points changes the gradient by 8%.", "At Au2, a coarser mesh of k-points changes the gradient by 20%.", "At Au3, a coarser mesh of k-points changes the gradient by 22%.", "At Au4, a coarser mesh of k-points changes the gradient by 9%.", "At Au6, a coarser mesh of k-points changes the gradient by 23%.", "At Au7, a coarser mesh of k-points changes the gradient by 8%.", "By Löwdin's projections in the DFT code, Au4's d orbitals hold 9.76 electrons, and dxy + dx²−y² − (dxz + dyz)/2 − dz² is +0.01, with z along the axis of Vzz; Au5's d orbitals hold 9.73 electrons, and dxy + dx²−y² − (dxz + dyz)/2 − dz² is +0.01, with z along the axis of Vzz; Au7's d orbitals hold 9.76 electrons, and dxy + dx²−y² − (dxz + dyz)/2 − dz² is +0.02, with z along the axis of Vzz. These counts move charge from anions to cations, so they compare only between sites with like neighbours, and to about 0.03 electron. A positive imbalance makes Vzz more positive, but uneven p orbitals, which aren't counted, often outweigh it.", "The gradient at Pt is what is left of large parts that cancel.", "The gradient at Au1, Au2, Au3, Au4, Au5, Au6 and Au7 is less sure than the known error says. Those of linear gold(I) were 11 to 38% too small, and those of square-planar gold(III) up to 1.9 mm/s off, most of all where the measured one is near zero.", "At Pt and In, a coarser mesh of k-points may change the gradient by up to a quarter, or by 0.04 × 10²¹ V/m² where it is small.", "Where the asymmetry is near 1, Vzz's sign and axis say little."]}, "run_times": {"this_property": ["r²SCAN single point with electric field gradients (16 atoms, 847 k-points): 86 s on 16 vCPUs (Intel Xeon).", "r²SCAN single point with electric field gradients on a coarser k-mesh as a check (16 atoms, 320 k-points): 90 s on 4 vCPUs (Intel Xeon).", "r²SCAN single point (16 atoms, 768 k-points): 2.4 min on 16 vCPUs (Intel Xeon).", "Together these used 67 vCPU-minutes."]}}